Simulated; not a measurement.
{"formula": "Tl2MgUTe4", "space_group": "P2/m", "property": "altermagnetism and spin splitting", "method": {"name": "r²SCAN+rVV10", "program": "dft", "known_error": "Its classing of a given order agreed with a second analysis for all 137 antiferromagnets in our tests, so it is as sure as the calculated order and structure."}, "notes": ["The values leave out spin–orbit coupling.", "The remaining notes are on the crystal's structure and ground state.", "A partly filled 5f shell has several states in r²SCAN, and a calculation can end in one that is up to 0.1 eV per atom above the lowest, with another gap and another ranking of the magnetic orders. In our tests, r²SCAN's volumes for metals with moments on uranium ran from 4% too small to 7% too large.", "The moments on uranium are the spins alone, without the orbital moment, which opposes the spin and is usually as large or larger. The real moments on uranium, and their order, may be quite different, and in many such metals they vanish.", "DFT can miss strong correlation in the 5f bands of uranium, so the real states at the Fermi level may be quite different.", "r²SCAN+rVV10 can give a metal moments that are too large, or that the real one lacks, and can choose the wrong order."], "caution": "The crystal's structure or ground state is in some doubt; see the notes after the results.", "values": {"is_altermagnet": false, "largest_spin_moment_within_a_sphere_μB": 2.23}, "structure": {"cell": {"a": 7.474, "b": 4.396, "c": 8.472, "beta": 107.59}, "sites": [["Tl", "1a", 0, 0, 0], ["Tl", "1e", 0.5, 0.5, 0], ["Mg", "1f", 0, 0.5, 0.5], ["U", "1g", 0.5, 0, 0.5], ["Te", "2m", 0.2299, 0, 0.7055], ["Te", "2n", 0.2595, 0.5, 0.2832]], "relaxed_in": "r²SCAN+rVV10", "starting_structure": "a calculated one from the Alexandria database"}, "ground_state": {"method": "r²SCAN+rVV10", "program": "dft", "energy_above_hull_meV_per_atom": 23, "magnetic_order": "antiferromagnetic", "kind_of_order_is_decided_in_this_method": false}, "notes_on_the_results": {"notes": ["In the calculated order, spins are parallel out to 7.47 Å, and opposed in all of the U–U pairs at 8.47 Å and in none at 8.67 Å. The real crystal's pattern can be another.", "It isn't an altermagnet, since a translation takes one spin's atoms to the other's, which makes the two spins' bands the same at every k-point. None of the orders that were searched is one.", "The remaining notes are on the crystal's structure and ground state.", "The magnetic order is undecided, since the lowest states are too close to rank with confidence."]}}